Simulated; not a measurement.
{"conductor": "Mo (bcc)", "boundary": "Σ5 (310)[001] symmetric tilt boundary", "disorientation_deg": 36.9, "guest": "H", "series": ["The resistance that guests add to the Σ5 (310)[001] symmetric tilt boundary of Mo (bcc)", "The resistance that H adds to conductors' grain boundaries"], "method": "Landauer transmission at zero bias between two semi-infinite perfect crystals, from plane-wave PAW DFT in our DFT code, in r²SCAN, PBEsol and LAK (the meta-GGA of Lebeda, Aschebrock and Kümmel), all on one structure. The junction's potential comes from a slab of 50 atoms, with about 15 Å or more of each crystal, k-points that span 38 Å or more, a Gaussian smearing of 0.1 eV and no search for lower electronic states. The program then solved that slab again with Fermi–Dirac occupations at 300 K, on k-points that it chose for an error of 1% in the resistance (760 inequivalent ones in r²SCAN, where the table of runs counts the first run's). Each crystal's potential comes from a bulk run of its own. The plane waves fade out smoothly around 510 eV in r²SCAN, 480 eV in PBEsol and 570 eV in LAK. The conductance per area, G, is averaged over the electrons' energies at 300 K, with the atoms at rest, and is summed over 1,533 inequivalent k-points in r²SCAN, which the program refined. With G₁ and G₂ the perfect crystals' ballistic conductances, the specific resistance is 1/G − (1/G₁ + 1/G₂)/2, a formula that takes the arriving electrons' directions to be randomised. 1 fΩ m² is 10⁻¹⁵ Ω m². Those sizes and methods are of the cell with 6.37 guests per nm². The clean boundary has the same cutoffs, in its own repeat.", "structure_found_by": "The clean boundary is flat, ordered and at 0 K. 1,734 trials on interatomic potentials, ranked by the learned potential PET-MAD, proposed its forms. r²SCAN relaxed the best in a periodic bicrystal, whose boundaries are about 13 Å apart, and this is the lowest that ended soundly, or the simplest that ties with it. It was then set between two perfect crystals at r²SCAN's lattice, which were held at the offset of that bicrystal's grains, and r²SCAN relaxed the 19 Å between them again, in a slab with about 7 Å or more of each. At 1.27 guests per nm², a learned potential proposed the guest's sites, r²SCAN relaxed 7 of them, and the lowest sound one was taken. Each denser cell starts from that site in a smaller repeat, with no new search, so it needn't be the lowest form at its coverage, and whether it would form wasn't calculated. Every cell was relaxed as a bicrystal with guests at one of its two boundaries, whose grains could part and slide, and then between perfect crystals as the clean one was. The guests are an ordered array, and not a random one. The dilute guest had no moment over 0.1 μB, so no cell has spin.", "tests": "On 15 ordered grain boundaries in 11 conductors, 25 Å of each crystal in the slab changed the resistance by at most 0.5%. Relaxing a region about 10 Å thicker around each of those boundaries changed its resistance by at most 2%. As a second code, SIESTA with TBtrans repeated 200 of our smaller ordered boundaries in PBEsol, on the same structures and by the same formula. Of those, 95 had a guest, and 183 were drawn at random. It gave no result on 2 more. Our DFT code's whole resistance differed from SIESTA's by a median 1.3%, and by at most 20%. In seven null tests, in which the guest was the host's own atom in a shaken supercell, the resistance came within 1.5% of the clean boundary's, and our margin for a real change is twice that. Without the refined run, what the guests add in the main method moved by a median 0.2% of the clean boundary's resistance, and by at most 3%, in 51 cells of 19 cases. A null test at copper's coherent twin was then 3.6% off, so without that run the margin is 7% at a boundary that reflects under a tenth.", "lab_check": "We found no usable measurement of what a known amount of an impurity adds to a boundary's resistance. On elemental metals' clean boundaries this method missed its lab check, as in earlier studies, since real polycrystals resisted up to several times as much.", "the_dilute_site": {"about": "In r²SCAN, PBEsol and RPBE, on r²SCAN's structures, scaled to each method's lattice, at a fixed length and at 0 K. A negative energy favours the boundary over the guest's lowest site in the bulk. In 20 tests, twice the area moved such an energy by about 0.04 eV on average (3 to 6% of the mean size), and by 0.2 eV at most. The lab check above isn't of these energies.", "sort": "an added atom", "distance_from_the_boundary's_plane_A": 0.1, "segregation_energy_eV": {"r²SCAN": -0.77, "PBEsol": -0.85, "RPBE": -0.74}}, "by_coverage": [{"guests_per_nm2": 1.27, "guests'_spacing_along_their_rows_and_between_those_A": [9.3, 8.4], "results": {"r²SCAN": {"specific_resistance_fOhm_m2": 0.693, "conductance_per_fOhm_m2": 0.663, "perfect_crystal's_ballistic_conductance_per_fOhm_m2": 1.23, "percent_of_channels_reflected": 46.0, "program's_estimate_of_the_k_sum's_error_in_the_conductance_percent": 0.8}, "PBEsol": {"specific_resistance_fOhm_m2": 0.665, "conductance_per_fOhm_m2": 0.6874, "perfect_crystal's_ballistic_conductance_per_fOhm_m2": 1.27, "percent_of_channels_reflected": 45.7, "program's_estimate_of_the_k_sum's_error_in_the_conductance_percent": 0.9}, "LAK": {"specific_resistance_fOhm_m2": 0.73, "conductance_per_fOhm_m2": 0.6351, "perfect_crystal's_ballistic_conductance_per_fOhm_m2": 1.18, "percent_of_channels_reflected": 46.3, "program's_estimate_of_the_k_sum's_error_in_the_conductance_percent": 0.8}}, "clean_boundary's_specific_resistance_fOhm_m2": {"r²SCAN": 0.666, "PBEsol": 0.636, "LAK": 0.703}, "added_resistance_fOhm_m2": {"r²SCAN": 0.027, "PBEsol": 0.028, "LAK": 0.027}, "added_as_percent_of_the_clean": {"r²SCAN": 4, "PBEsol": 4, "LAK": 4}, "agreement": "All 3 methods with a value have it raise the resistance, by 4%.", "in_r²SCAN": {"guest's_neighbours_within_1.25_times_its_shortest_bonds_A": {"Mo": [2.0, 2.01, 2.09, 2.27, 2.35, 2.47]}, "widening_over_the_clean_boundary_A": 0.01, "grains'_slide_from_the_start_A": 0.03, "largest_change_in_a_distance_under_3.5_A_from_the_start_A": 0.02, "guest's_Bader_charge_e": -0.45}}, {"guests_per_nm2": 3.19, "guests'_spacing_along_their_rows_and_between_those_A": [5.2, 6.0], "results": {"r²SCAN": {"specific_resistance_fOhm_m2": 0.724, "conductance_per_fOhm_m2": 0.6496, "perfect_crystal's_ballistic_conductance_per_fOhm_m2": 1.23, "percent_of_channels_reflected": 47.1, "program's_estimate_of_the_k_sum's_error_in_the_conductance_percent": 0.7}, "PBEsol": {"specific_resistance_fOhm_m2": 0.7, "conductance_per_fOhm_m2": 0.6715, "perfect_crystal's_ballistic_conductance_per_fOhm_m2": 1.27, "percent_of_channels_reflected": 47.0, "program's_estimate_of_the_k_sum's_error_in_the_conductance_percent": 0.7}, "LAK": {"specific_resistance_fOhm_m2": 0.756, "conductance_per_fOhm_m2": 0.6249, "perfect_crystal's_ballistic_conductance_per_fOhm_m2": 1.18, "percent_of_channels_reflected": 47.3, "program's_estimate_of_the_k_sum's_error_in_the_conductance_percent": 0.7}}, "clean_boundary's_specific_resistance_fOhm_m2": {"r²SCAN": 0.666, "PBEsol": 0.636, "LAK": 0.703}, "added_resistance_fOhm_m2": {"r²SCAN": 0.058, "PBEsol": 0.063, "LAK": 0.053}, "added_as_percent_of_the_clean": {"r²SCAN": 9, "PBEsol": 10, "LAK": 8}, "agreement": "All 3 methods with a value have it raise the resistance, by 8% to 10%.", "in_r²SCAN": {"guest's_neighbours_within_1.25_times_its_shortest_bonds_A": {"Mo": [1.99, 1.99, 2.15, 2.2, 2.44, 2.46]}, "widening_over_the_clean_boundary_A": 0.03, "grains'_slide_from_the_start_A": 0.1, "largest_change_in_a_distance_under_3.5_A_from_the_start_A": 0.16, "guest's_Bader_charge_e": -0.45}}, {"guests_per_nm2": 6.37, "guests'_spacing_along_their_rows_and_between_those_A": [3.2, 5.0], "results": {"r²SCAN": {"specific_resistance_fOhm_m2": 0.815, "conductance_per_fOhm_m2": 0.6136, "perfect_crystal's_ballistic_conductance_per_fOhm_m2": 1.23, "percent_of_channels_reflected": 50.0, "program's_estimate_of_the_k_sum's_error_in_the_conductance_percent": 0.7}, "PBEsol": {"specific_resistance_fOhm_m2": 0.789, "conductance_per_fOhm_m2": 0.633, "perfect_crystal's_ballistic_conductance_per_fOhm_m2": 1.27, "percent_of_channels_reflected": 50.0, "program's_estimate_of_the_k_sum's_error_in_the_conductance_percent": 0.7}, "LAK": {"specific_resistance_fOhm_m2": 0.848, "conductance_per_fOhm_m2": 0.591, "perfect_crystal's_ballistic_conductance_per_fOhm_m2": 1.18, "percent_of_channels_reflected": 50.1, "program's_estimate_of_the_k_sum's_error_in_the_conductance_percent": 0.7}}, "clean_boundary's_specific_resistance_fOhm_m2": {"r²SCAN": 0.666, "PBEsol": 0.636, "LAK": 0.703}, "added_resistance_fOhm_m2": {"r²SCAN": 0.149, "PBEsol": 0.153, "LAK": 0.145}, "added_as_percent_of_the_clean": {"r²SCAN": 22, "PBEsol": 24, "LAK": 21}, "agreement": "All 3 methods with a value have it raise the resistance, by 21% to 24%.", "in_r²SCAN": {"guest's_neighbours_within_1.25_times_its_shortest_bonds_A": {"Mo": [1.97, 1.99, 2.07, 2.32, 2.36]}, "widening_over_the_clean_boundary_A": 0.06, "grains'_slide_from_the_start_A": 0.19, "largest_change_in_a_distance_under_3.5_A_from_the_start_A": 0.14, "guest's_Bader_charge_e": -0.44}}], "the_boundary": {"about": "In r²SCAN, for the clean boundary in the periodic bicrystal. A bond joins atoms within 3.8 Å. An atom is disturbed if its neighbours lie, as a root mean square, over a tenth of the shortest bond from their places in either grain.", "lattice_constants_A": [3.151, 3.151, 3.151], "energy_J_m2": 1.835, "excess_volume_A3_per_A2": 0.24, "repeat's_area_A2": 15.7, "the_boundary's_plane_is": "no mirror or glide plane", "disturbed_atoms_per_nm2": 31.9, "net_bonds_missing_per_nm2": 12.7, "shortest_distances_A": {"bicrystal": {"Mo–Mo": 2.53}, "bulk": {"Mo–Mo": 2.73}}}, "structure_at_6.37_guests_per_nm2": {"guest's_place_among_the_atoms_between_counted_from_0": 9, "repeat_in_the_plane_A": [[3.1508, 0.0, 0.0], [1.5754, 4.9818, 0.0]], "lower_crystal": {"fills_the_heights_below_A": 3.613, "vectors_A": [[3.1508, 0.0, 0.0], [-1.5754, 4.9818, 0.0], [-1.5754, 1.9927, 0.9964]], "atoms_A": [["Mo", 1.243, 3.488, 7.1]]}, "atoms_between_A": [["Mo", 1.244, 2.493, 4.11], ["Mo", 2.815, 4.485, 5.112], ["Mo", 2.811, 1.495, 6.102], ["Mo", 1.242, 3.494, 7.108], ["Mo", 1.241, 0.502, 8.103], ["Mo", 2.815, 2.49, 9.079], ["Mo", 4.379, 4.489, 10.102], ["Mo", 1.248, 1.477, 11.067], ["Mo", 2.734, 3.489, 12.01], ["H", 1.499, 1.794, 13.093], ["Mo", 3.063, 0.603, 13.243], ["Mo", 3.356, 3.512, 14.467], ["Mo", 1.715, 1.514, 15.383], ["Mo", 1.728, 4.523, 16.366], ["Mo", 3.294, 2.521, 17.384], ["Mo", 1.715, 0.536, 18.356], ["Mo", 1.714, 3.527, 19.355], ["Mo", 3.295, 1.528, 20.36], ["Mo", 3.292, 4.519, 21.35], ["Mo", 1.712, 2.528, 22.352]], "upper_crystal": {"fills_the_heights_above_A": 22.849, "vectors_A": [[-3.1508, 0.0, 0.0], [1.5754, -4.9818, 0.0], [1.5754, -1.9927, 0.9964]], "atoms_A": [["Mo", 1.712, 3.523, 19.361]]}}, "run_times": ["r²SCAN relaxation between two leads, in our DFT code, 2 runs (33 to 34 atoms): 31 to 53 s each on 16 vCPUs (AMD EPYC).", "r²SCAN relaxation of a bicrystal and its third vector, in our DFT code, 2 runs (130 to 131 atoms): 11 to 15 s each on one H200.", "r²SCAN relaxation between two leads, in our DFT code, 2 runs (67 to 166 atoms): 16 to 24 s each on one H200.", "r²SCAN transmission in our DFT code, 4 runs (49 to 246 atoms): 155 to 4,374 s each on one H200.", "PBEsol transmission in our DFT code, 4 runs (49 to 246 atoms): 127 to 3,858 s each on one H200.", "LAK transmission in our DFT code, 4 runs (49 to 246 atoms): 188 to 5,642 s each on one H200.", "r²SCAN relaxation of a bicrystal and its third vector, in our DFT code, 4 runs (26 to 53 atoms): 23 to 83 s each on 16 vCPUs (AMD EPYC)."]}